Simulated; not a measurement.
{"property": "capture of carriers at a defect's level", "host": "monoclinic HfO₂", "formula": "HfO2", "space_group": "P2_1/c", "defect": "Mg on a site of Hf next to W on a site of Hf", "symbol": "Mg_Hf–W_Hf", "level": "(-2/-3)", "series": ["Capture at the levels of Mg_Hf–W_Hf in monoclinic HfO₂", "Capture at the (-2/-3) level of Mg_Hf in monoclinic HfO₂, alone and with a neighbouring defect", "Capture at the (-2/-3) level of W_Hf in monoclinic HfO₂, alone and with a neighbouring defect"], "method": "Every value is calculated by DFT, and not measured, in our plane-wave PAW DFT code. Each is under its method's name: the screened hybrid HSE06; DD-r²SCAN, which is r²SCAN with a share of 1/ε∞ = 0.22 of unscreened exact exchange; the middle-range hybrid HISS; or plain r²SCAN, whose gap is too narrow. The cell has 144 sites, on r²SCAN's lattice, with one mean-value k-point and smooth cutoffs centred on 510 eV (HSE06 and HISS) and 540 eV (DD-r²SCAN and r²SCAN). Each charge's start came from a search of many sites, shapes and spins in r²SCAN and HSE06, on an earlier build. HSE06 relaxed those starts. To find two states that a downhill path joins, one charge's structure is then given the other charge and relaxed. Each method relaxed both states at those spins, and followed each along the line through the minima, with closed shells kept unpolarised. Lower electronic states were searched for at both minima's structures, and not at the other points. The points take a looser SCF tolerance than the default, which moved a test's energy by under 0.2 meV. Where the carrier leaves its orbital on the defect, the difference of the two curves is extended as a straight line. Levels have Kumagai and Oba's correction (Phys. Rev. B 89, 195205), and count from that method's own band edges. The ions beyond the cell are added, as a second vibration that a point charge displaces, to the relaxation energies, Huang–Rhys factors, light, barriers and cross-sections. Cross-sections follow Alkauskas, Yan and Van de Walle (Phys. Rev. B 90, 075202), on each method's anharmonic curves. All take HSE06's electron–phonon coupling with the bands within 26 meV of the edge, uncorrected for the cell's charge, and a point charge's Sommerfeld factor at HSE06's harmonic mean mass. That analysis is by our own code. There is no spin–orbit coupling, dispersion term, vibrational entropy or narrowing of the gap by vibrations.", "lab_check": {"result": "This kind missed most of the marks that were set before it was compared with measurements. Only its levels passed. The figures are HSE06's, mostly for Si, Ge and GaN, and no gate oxide or silicon nitride was checked.", "levels": "Passed in HSE06 and DD-r²SCAN, and missed in the other two. 55 of 57 were found, and missed by 0.13 eV on average (10% of the gap), and by up to 0.67. DD-r²SCAN's missed by 0.13, HISS's by 0.18 and r²SCAN's by 0.28. Differences within a host missed by 0.14 eV, which is 90% of their mean size, though those over 0.2 eV had the right sign in 93% of pairs. The only three in oxides (Ga₂O₃ and ZnO) were all about 0.4 eV too shallow (34 to 71% of their depth). HSE06's gaps of GaN and AlN are 8% too narrow, and the other hybrids' 5 to 16% too wide. Oxides' gaps may be further off.", "relaxation_energies": "Missed. 20 were too large by 0.17 eV on average (53% of the measured mean), as an offset and not a factor, and the other hybrids' were larger still. In GaN about 0.07 eV of that comes from how the measured ones are defined. Changes within a host were good to 28%, and those over 0.1 eV had the right sign in 96% of pairs. Ten phonon energies were 37% too low, largely as they leave out the ions beyond the cell.", "light": "Missed. All 16 energies were too low, by 0.45 eV on average (17%; DD-r²SCAN's missed by 12% and HISS's by 11%) and by up to 1.3 in ZnO, though changes over 0.2 eV within a host all had the right sign. Ten widths in GaN were within 11% on average, but their order was unreliable.", "cross_sections": "Missed badly. 30 of 44 got a value. The 16 that release under three times their relaxation energy were off by a median factor of 10, and by up to 10⁵. The other 14 were off by a median factor of about 6,000, and by up to 10¹⁰ or more, nearly all too low, as were all 7 at attractive centres.", "barriers": "Missed. The cross-sections' own had a value for only 11, which missed by 0.02 eV on average, or as much as their size. Of the 16 classical barriers on the curves, 8 were under 0.1 eV, and the rest were 0.12 to 2.3 eV. So a high barrier or a small cross-section here doesn't show that the real capture is slow."}, "known_error": "A random sample, of 69 levels of 25 defects, was repeated in HSE06 in a cell about twice as large, at one k-point. In gaps over 2 eV the levels moved by 0.3% of the gap on average, the relaxation energies by 1.5% of their mean and the barriers by 5% of theirs. In narrower gaps those were 1.3%, 7% and 27%, the last mostly in a few cases. Cross-sections typically moved under twofold, but at worst by over 10⁵ (in Ge). By the later, fuller set of those repeats, about one in nine distances between the minima, and one in seven Huang–Rhys factors, moved by 10% or more. Searching 26 crossings in all coordinates changed their barriers by about 20% of their mean, and lowered 5 by over 0.1 eV. In a small cell, VASP's HSE06 repeated 172 sums of the two relaxation energies to 0.3% of their mean in the wider gaps, and to 0.5% in the narrower. In one more it ended in another electronic state, and was 55% higher. A barrier that rests on an extended curve is rough. Searching 61 defects again, with three times the random moves, found a lower state at 7 of their 183 stable charges (4%).", "definitions": "Q is the mass-weighted distance along the straight line from the higher charge's minimum (x = 0) to the lower's (x = 1). A charge's relaxation energy is its energy at the other's structure above its own minimum. Its phonon energy is from the cell's curvature along Q about that minimum, and its Huang–Rhys factor counts the phonons in its relaxation. A barrier on the curves is the least classical energy at which the two states meet, with the carrier at its band's edge. Tunnelling or a crossing off the line can make a real activation energy far lower, and a repulsive centre's field adds to it. Marcus's is (released − λ)²/4λ, for the mean relaxation energy λ, where the two are within twofold. A capture is inverted if it releases more than the final charge's relaxation energy. Light's energies are vertical ones, between the level and that band's edge. They're given where they lie in the gap and both charges keep the carrier on the defect, and don't show that it glows. A width is at half height, for a Gaussian. It takes one vibration along the line for all those in the cell, and so is narrower than they would give wherever soft and stiff ones both take part. A cross-section is for direct capture by many phonons alone, into one final structure, and is the coefficient over √(3kT/m), with the density-of-states mass. It leaves out capture through excited or hydrogen-like states, other vibrations, Auger capture and light, so a real one can be far larger. The carrier is taken to be in its band, though many oxides trap holes by themselves. A host's atom between the sites, with an empty site beside it, has sometimes just swung aside by about 1 Å, with its bonds whole. A small v is a vacancy.", "notes_with_values_in_HSE06_unless_they_name_another_method": ["In this host HSE06 traps a hole with no defect, about 0.11 eV from its band's edge. So a defect binds one only by as much as its level is deeper than that.", "Some of these results are doubtful; see the notes after them."], "band_gap_eV": {"HSE06": 5.72, "DD-r²SCAN": 6.58, "HISS": 6.58, "r²SCAN": 4.59}, "level_above_valence_band_eV": {"HSE06": 5.37, "DD-r²SCAN": 5.74, "HISS": 5.96, "r²SCAN": 4.64}, "distance_between_the_minima_u½Å": {"HSE06": 3.8, "DD-r²SCAN": 3.8, "HISS": 3.76, "r²SCAN": 3.75}, "longest_move_of_an_atom_Å": {"HSE06": 0.34, "DD-r²SCAN": 0.33, "HISS": 0.34, "r²SCAN": 0.32}, "part_of_each_relaxation_energy_from_ions_beyond_the_cell_eV": 0.28, "states": [{"charge": -2, "net_spin_μB": 2, "structure_in_HSE06": "One W lies on a 7-fold site of Hf, with 7 O at 1.96 to 2.21 Å. One Mg lies on a 7-fold site of Hf, with 7 O at 2.02 to 2.55 Å. Those two atoms are 3.16 Å apart.", "relaxation_energy_eV": {"HSE06": 1.31, "DD-r²SCAN": 1.34, "HISS": 1.38, "r²SCAN": 1.21}, "phonon_energy_meV": {"HSE06": 31, "DD-r²SCAN": 31, "HISS": 32, "r²SCAN": 29}, "Huang_Rhys_factor": {"HSE06": 37.0, "DD-r²SCAN": 38.0, "HISS": 38.0, "r²SCAN": 35.0}}, {"charge": -3, "net_spin_μB": 3, "structure_in_HSE06": "One W lies on a 7-fold site of Hf, with 6 O at 1.99 to 2.26 Å. One Mg lies on a 7-fold site of Hf, with 7 O at 2.01 to 2.45 Å. Those two atoms are 3.04 Å apart.", "relaxation_is_a_rough_one_from_an_extended_curve_in": "HSE06 and r²SCAN", "relaxation_energy_eV": {"HSE06": 1.32, "DD-r²SCAN": 1.38, "HISS": 1.47, "r²SCAN": 1.12}, "phonon_energy_meV": {"HSE06": 24, "DD-r²SCAN": 25, "HISS": 26, "r²SCAN": 23}, "Huang_Rhys_factor": {"HSE06": 46.0, "DD-r²SCAN": 48.0, "HISS": 50.0, "r²SCAN": 40.0}}], "electron_capture": {"reaction": "Mg_Hf–W_Hf(-2) + e⁻ → Mg_Hf–W_Hf(-3)", "centre": "repulsive", "energy_released_eV": {"HSE06": 0.35, "DD-r²SCAN": 0.84, "HISS": 0.62, "r²SCAN": -0.05}, "barrier_on_the_curves_eV": {"DD-r²SCAN": 0.07}, "Marcus's_barrier_eV": {"HSE06": 0.18, "DD-r²SCAN": 0.05, "HISS": 0.11, "r²SCAN": 0.32}, "absorbed_light_that_frees_the_carrier_eV": {"HSE06": 1.65, "DD-r²SCAN": 2.18, "HISS": 2.0, "r²SCAN": 1.16}, "doubts_on_the_cross_section": "The coupling along the line is very weak, as it is where symmetry forbids it, so other vibrations, or a band just past the edge, may carry the capture.", "direct_multiphonon_cross_section_at_300_K_cm²": {"HSE06": 1.4e-23, "DD-r²SCAN": 2.9e-21, "HISS": 1.7e-22, "r²SCAN": "under 1e-24"}, "its_range_among_the_hybrids_in_decades": 2.3, "in_HSE06": {"coupling_eV_per_u½Å": 0.0023, "coupling_taken_at": "Mg_Hf–W_Hf(-3)", "Sommerfeld_factor_at_300_K": 0.00016, "coefficient_at_300_K_cm³_per_s": 1.3e-16, "cross_section_cm²": {"150 K": "under 1e-24", "450 K": 3.3e-22}, "its_activation_energy_near_300_K_eV": 0.23}}, "hole_capture": {"reaction": "Mg_Hf–W_Hf(-3) + h⁺ → Mg_Hf–W_Hf(-2)", "centre": "attractive", "energy_released_eV": {"HSE06": 5.37, "DD-r²SCAN": 5.74, "HISS": 5.96, "r²SCAN": 4.64}, "barrier_rests_on_an_extended_curve_in": "HSE06, DD-r²SCAN, HISS and r²SCAN", "barrier_on_the_curves_eV": {"HSE06": "over 2.5", "DD-r²SCAN": "over 2.5", "HISS": "over 2.5", "r²SCAN": "over 2.5"}, "Marcus's_barrier_eV": {"HSE06": "over 2.5", "DD-r²SCAN": "over 2.5", "HISS": "over 2.5", "r²SCAN": "over 2.5"}, "emitted_light_eV": {"HSE06": 4.07, "DD-r²SCAN": 4.4, "HISS": 4.57, "r²SCAN": 3.43}, "its_width_at_0_K_eV": {"HSE06": 0.48, "DD-r²SCAN": 0.49, "HISS": 0.49, "r²SCAN": 0.47}, "doubts_on_the_cross_section": "In HSE06 the capture releases over three times its relaxation energy, where one vibration gives far too little, and other routes usually take over. The coupling along the line is very weak, as it is where symmetry forbids it, so other vibrations, or a band just past the edge, may carry the capture. An attractive centre often captures much faster through its hydrogen-like states.", "direct_multiphonon_cross_section_at_300_K_cm²": {"HSE06": "under 1e-24", "DD-r²SCAN": "under 1e-24", "HISS": "under 1e-24", "r²SCAN": "under 1e-24"}, "in_HSE06": {"coupling_eV_per_u½Å": 0.0015, "coupling_taken_at": "Mg_Hf–W_Hf(-3)", "Sommerfeld_factor_at_300_K": 45.0}}, "agreement_between_methods": {"the_level_lies": {"in the gap's upper half": "HSE06, DD-r²SCAN and HISS", "outside the gap": "r²SCAN"}, "the_lower_barrier_on_the_curves_is": {"the electron's": "HSE06, DD-r²SCAN, HISS and r²SCAN"}, "the_electron's_capture_is": {"not inverted": "HSE06, DD-r²SCAN, HISS and r²SCAN"}, "the_hole's_capture_is": {"inverted": "HSE06, DD-r²SCAN, HISS and r²SCAN"}, "range_of_λ_among_the_hybrids_as_percent_of_its_mean": 9}, "atoms_in_HSE06": {"orbital_that_takes_the_carrier": "By Löwdin's projections at x = 0.5 and one k-point, which can make like atoms differ, it has 70% on W1 (mostly d) and 6% on O8 (mostly p), and 1% on the half of the atoms that is furthest from the defect.", "bonds_and_near_distances_that_change_most_Å_from_-2_to_-3": ["O8–W1 2.213 → 2.752", "O8–Hf3 2.233 → 2.129", "O12–Mg1 2.549 → 2.448", "Hf2–O8 2.175 → 2.086", "O8–Hf4 2.157 → 2.073", "O7–W1 2.186 → 2.263"], "columns": "atom | place at x = 0, in Å from the defect's middle | move to x = 1, in Å | moments at x = 0 and 1, in μB | Bader charges likewise", "nearest_atoms": ["W1 | 1.20 -0.18 1.02 | -0.08 0.09 -0.16 | 1.51 2.28 | 2.49 2.04", "Mg1 | -1.20 0.18 -1.02 | -0.03 0.03 -0.04 | 0.01 0.02 | 1.77 1.77", "O1 | -0.43 0.90 0.88 | -0.17 0.03 -0.05 | 0.05 0.08 | -1.33 -1.35", "O2 | 0.50 -0.87 -0.73 | -0.07 -0.03 -0.14 | 0.04 0.07 | -1.34 -1.35", "O3 | 0.01 -1.68 1.79 | 0.04 0.01 -0.01 | 0.06 0.06 | -1.32 -1.35", "O4 | -0.13 1.76 -1.84 | 0.02 0.01 -0.01 | 0.00 0.00 | -1.40 -1.39", "O5 | 2.82 -1.29 0.08 | 0.02 0.00 0.00 | 0.04 0.05 | -1.38 -1.41", "O6 | 2.26 1.35 -0.12 | 0.03 0.06 -0.04 | 0.03 0.06 | -1.39 -1.40", "O7 | 1.83 1.30 2.49 | 0.03 -0.03 0.02 | 0.04 0.05 | -1.38 -1.40", "O8 | 2.31 -1.19 2.64 | 0.17 -0.18 0.23 | 0.03 0.05 | -1.38 -1.39", "O9 | -1.95 -1.22 -2.56 | -0.01 -0.02 -0.01 | 0.00 0.00 | -1.43 -1.43", "O10 | -2.84 1.37 -0.10 | -0.10 0.03 0.01 | 0.00 0.00 | -1.44 -1.43", "O11 | -2.40 -1.34 0.11 | -0.01 0.00 -0.01 | 0.00 0.00 | -1.42 -1.42", "O12 | -2.51 1.38 -2.85 | 0.02 -0.02 0.03 | 0.00 0.00 | -1.40 -1.42", "Hf1 | -1.67 2.36 1.47 | -0.04 0.02 0.00 | 0.02 0.05 | 2.75 2.72", "Hf2 | 0.74 -2.32 3.65 | 0.03 0.02 0.00 | 0.02 0.02 | 2.76 2.75", "Hf3 | 3.40 -2.76 1.49 | -0.02 0.03 0.02 | 0.01 0.02 | 2.76 2.77", "Hf4 | 2.97 0.26 4.10 | 0.01 -0.04 0.01 | 0.01 0.01 | 2.76 2.76"]}, "curves_in_HSE06": {"columns": "x | Q in u½Å | the cell's energy in eV above its own minimum, of Mg_Hf–W_Hf(-2) | of Mg_Hf–W_Hf(-3). Brackets mark a point that the curve leaves out, as one charge's electrons are changing their state there or before it, and a dash one that wasn't obtained.", "points": ["-0.93 | -3.52 | 2.671 | (3.460)", "-0.74 | -2.81 | 1.460 | (2.263)", "-0.53 | -2.03 | 0.650 | (1.467)", "-0.33 | -1.25 | 0.212 | (1.042)", "0.00 | 0.00 | 0.000 | (0.848)", "0.25 | 0.95 | 0.087 | 0.577", "0.50 | 1.90 | 0.308 | 0.257", "0.75 | 2.85 | 0.626 | 0.064", "1.00 | 3.80 | 1.022 | 0.000", "1.37 | 5.21 | 1.733 | 0.135", "1.78 | 6.77 | (2.628) | 0.591", "2.21 | 8.41 | – | 1.390", "2.67 | 10.17 | – | 2.592"]}, "host_crystal": {"primitive_cell_Å": ["5.1136 0.0000 -0.0068", "0.0000 5.1816 0.0000", "-0.8647 0.0000 5.2237"], "supercell_matrix": [[-1, 2, -1], [1, 2, 1], [2, -1, -1]], "nearest_image_Å": 12.4, "means_over_directions_in_r²SCAN": {"optical_permittivity": 4.55, "static_permittivity": 17.6, "mean_longitudinal_optical_phonon_meV": 83}, "masses_of_one_band_and_valley_in_HSE06": {"electron": {"density_of_states": 1.6, "harmonic_mean": 1.3}, "hole": {"density_of_states": 3.1, "harmonic_mean": 2.7}}}, "notes_on_the_results": {"notes_with_values_in_HSE06_unless_they_name_another_method": ["In the search for starts this pair at -3 lay above its separated parts at every Fermi level, so there it isn't bound, and would last only while they can't move.", "In r²SCAN the level lies outside the gap, so one of the two charges would give up its carrier to a band."]}, "run_times": ["HSE06 relaxation and search for lower electronic states in our DFT code, 3 runs (144 atoms): 35 to 51 s each on one H100.", "HSE06 in our DFT code: both charges' relaxations, the points of both curves, and the searches for lower electronic states (144 atoms): 335 s on one H100.", "HSE06 relaxation of the perfect supercell, and band edges in the primitive cell, in our DFT code (144 atoms): 19 s on one H200.", "HSE06 electron–phonon couplings with the band edges in our DFT code (144 atoms): 118 s on one H100.", "DD-r²SCAN in our DFT code: both charges' relaxations, the points of both curves, and the searches for lower electronic states (144 atoms): 401 s on one H100.", "DD-r²SCAN relaxation of the perfect supercell, and band edges in the primitive cell, in our DFT code (144 atoms): 17 s on one H200.", "HISS in our DFT code: both charges' relaxations, the points of both curves, and the searches for lower electronic states (144 atoms): 518 s on one H100.", "HISS relaxation of the perfect supercell, and band edges in the primitive cell, in our DFT code (144 atoms): 49 s on one H200.", "r²SCAN in our DFT code: both charges' relaxations, the points of both curves, and the searches for lower electronic states (144 atoms): 1,516 s on 32 vCPUs (Intel Xeon 6975P-C).", "r²SCAN relaxation of the perfect supercell, and band edges in the primitive cell, in our DFT code (144 atoms): 20 s on 32 vCPUs (AMD EPYC)."]}